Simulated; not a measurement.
{"formula": "CuScO2", "space_group": "P6_3/mmc", "property": "effective masses", "method": {"name": "r²SCAN without spin–orbit coupling or phonons, as the bare bands' conductivity masses, averaged over each edge's carriers at 300 K", "program": "The DFT code and BoltzTraP2 26.3.1"}, "notes": ["A carrier's mass is the harmonic mean over directions.", "The distance to the next band is the least at one k-point, among the states within 0.1 eV of the edge.", "The remaining notes are on the crystal's structure and ground state.", "r²SCAN binds monovalent Cu in oxides too weakly against divalent Cu and the metal, by about 0.1 eV for each Cu atom in our test against measurement. So it makes Cu₂O unstable against CuO and Cu, though the real one is stable.", "r²SCAN puts Cu's and Ag's filled d levels too high, so such a compound's gap is typically 0.8 to 1.5 eV too narrow, and can close."], "caution": "Some of these results are doubtful; see the notes after them.", "structure": {"cell": {"a": 3.216, "c": 11.351}, "sites": [["Cu", "2c", "1/3", "2/3", 0.25], ["Sc", "2a", 0, 0, 0], ["O", "4f", "1/3", "2/3", 0.0895]], "relaxed_in": "r²SCAN", "starting_structure": "a measured one from the Crystallography Open Database"}, "values": {"electron_mass_mₑ": 1.2, "electron_masses_by_direction_mₑ": {"in the ab plane": 1.2, "along c": 1.1}, "electron_density_of_states_mass_mₑ": 2.3, "effective_density_of_conduction_states_at_300_K_per_cm3": 8.6e+19, "conduction_bottom_at": "M", "distance_to_the_next_conduction_band_eV": 0.38, "hole_mass_mₑ": 3.2, "hole_masses_by_direction_mₑ": {"in the ab plane": 2.4, "along c": 11}, "hole_density_of_states_mass_mₑ": 19, "effective_density_of_valence_states_at_300_K_per_cm3": 2.1e+21, "valence_top_at": "H", "distance_to_the_next_valence_band_eV": 0.0}, "ground_state": {"method": "r²SCAN", "program": "dft", "energy_above_hull_meV_per_atom": 12, "magnetic_order": "none"}, "notes_on_the_results": {"notes": ["The valence band comes within 0.02 eV of its top at M too.", "Two bands meet at the valence top.", "HSE06 puts a band edge in another valley, so the masses may differ from these."], "on_the_method": {"known_error": "We have no test on bands as narrow as its holes', whose masses depend strongly on the functional, and whose real carriers often hop as small polarons, while in our tests the electrons' masses of 12 semiconductors were 8% off HSE06's."}}, "run_times": {"this_property": ["r²SCAN single point with band energies, 5 runs (8 atoms, 98 k-points): from 6 s (bands at 47 k-points) to 24 s (bands at 246 k-points) on 4 vCPUs, summing to 58 s.", "r²SCAN single point with band energies, 2 runs (8 atoms, 98 k-points, bands at 320 k-points): 5 to 8 s each on 16 vCPUs.", "BoltzTraP2, band interpolation and Boltzmann transport (8 atoms, 5 bands, 571 irreducible k-points): 59 s on 4 vCPUs (AMD EPYC).", "Together these used 11 vCPU-minutes."]}}